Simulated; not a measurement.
{"formula": "Y2Sc2O", "space_group": "P4/mmm", "property": "surface energy and work function", "of": {"face": "(0 0 1)", "terminations": ["2 Sc, with Y2O at 2.12 Å beneath it as cut", "Y2O, with 2 Sc at 2.11 Å beneath it as cut"]}, "method": {"name": "r²SCAN on a slab", "program": "dft", "known_error": "In our r²SCAN tests, work functions were 0.2 eV too low on average and up to 0.7 (37 faces of 16 crystals), and five elements' mean surface energies within 21% of measurement; compounds' are untested."}, "notes": ["The surface stress is rough: in our test on one face of a metal, it went from 0.8 to 1.9 N/m with the mesh and the thickness.", "The cut breaks 31.0 Y–Sc (3.31 Å) and 3.9 Sc–O (2.11 Å) bonds per nm², for the two new faces together.", "The slab's two sides differ, so its energy and stress are their means, and any pair of numbers is in the order of the terminations.", "The slab is bare and stoichiometric. A learned potential (PET-OMat) chose its cut and starting positions, from which r²SCAN relaxed it, with its middle held. A reconstruction may have been missed, and no other thickness was tried."], "values": {"mean_surface_energy_J_per_m2": 1.18, "work_function_eV": [2.62, 2.48], "mean_tensile_surface_stress_averaged_over_directions_N_per_m": 1.8, "outer_atoms_move_out_from_slab_middle_A": [{"Sc": {"least": -0.09, "greatest": 0.09}}, {"Y": -0.11, "O": -0.02}]}, "structure": {"cell": {"a": 5.084, "c": 4.229}, "sites": [["Y", "2e", 0, 0.5, 0.5], ["Sc", "1a", 0, 0, 0], ["Sc", "1c", 0.5, 0.5, 0], ["O", "1b", 0, 0, 0.5]], "relaxed_in": "r²SCAN", "starting_structure": "a calculated one from the Alexandria database", "slab": {"atoms": 20, "thickness_A": 16.9, "surface_cell": {"a": 5.08, "b": 5.08, "gamma": 90.0}}}, "ground_state": {"method": "r²SCAN", "program": "dft", "energy_above_hull_meV_per_atom": 82, "magnetic_order": "none"}, "run_times": {"this_property": ["The learned potential PET-OMat, first guess at the structure, which DFT may not use (5 atoms): 9 s on 4 vCPUs (AMD EPYC).", "The learned potential PET-OMat, screening and relaxations of candidate slabs, 3 runs (at most 112 atoms): from 41 s (1 face) to 3.5 min (12 faces) on 16 vCPUs (AMD EPYC), summing to 5.0 min.", "r²SCAN relaxation in a fixed cell, 2 runs (cell with vacuum): 55 s (15 atoms, 72 k-points, 4 steps) and 2.0 min (20 atoms, 64 k-points, 5 steps) on 4 vCPUs (Intel Xeon).", "r²SCAN single point, 4 runs: from 12 s (5 atoms, 1,859 k-points) to 43 s (20 atoms, 121 k-points, cell with vacuum) on 4 vCPUs, summing to 1.9 min.", "r²SCAN relaxation in a fixed cell, 2 runs (cell with vacuum): 45 s (20 atoms, 54 k-points, 4 steps) and 62 s (40 atoms, 27 k-points, 6 steps) on 16 vCPUs (AMD EPYC).", "r²SCAN single point, 3 runs: from 17 s (10 atoms, 988 k-points) to 76 s (40 atoms, 52 k-points, cell with vacuum) on 16 vCPUs (AMD EPYC), summing to 2.1 min.", "r²SCAN single point (5 atoms, 1,976 k-points): 37 s on 4 vCPUs (AMD EPYC).", "Together these used 2.7 vCPU-hours.", "These runs were for 4 cuts of its faces together."]}}